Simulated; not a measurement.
{"formula": "RbRh(SO4)2", "space_group": "C2/m", "property": "refractive index and optical absorption", "method": {"name": "r²SCAN by independent particles, moved to HSE06's gap, without excitons, local fields, phonons or spin–orbit coupling", "program": "dft", "known_error": "In our tests on 54 crystals with direct gaps over 1.2 eV, it missed the refractive index measured below the gap by 3% on average, while Abbe numbers were about a quarter too high, and absorption near the edge was often only half the measured."}, "notes": ["If this gap lies between the filled and the empty d levels of Rh, excitations within that shell can absorb light far below it.", "The onsets share the error of HSE06's gap. In our tests on 13 compounds of Ru, Rh or Os without moments, to which it gave under 2.3 eV, HSE06's gap was always wider than the measured one, by 0.35 eV on average.", "Coordinates of k are in the reciprocal axes of the conventional cell.", "The remaining notes are on the crystal's structure and ground state.", "In our tests on compounds of Rh, Ir, Pd, Pt or Au with oxygen or a halogen, the gap in r²SCAN was typically 30 to 50% narrower than HSE06's, which may itself be too wide."], "values": {"refractive_index_at_long_wavelengths": 1.75, "electronic_permittivity": 3.05, "refractive_index_at_589_nm": 1.78, "refractive_index_at_589_nm_by_polarisation": {"at 46° from a": 1.75, "at 39° from c": 1.79, "along b": 1.8}, "birefringence_at_long_wavelengths": 0.035, "birefringence_at_589_nm": 0.045, "abbe_number": 30, "onset_of_direct_absorption_at_1_per_μm_eV": 3.89, "onset_above_band_gap_eV": 0.45, "onset_of_direct_absorption_at_10_per_μm_eV": 5.13, "direct_absorption_at_589_nm_per_μm": 0, "efficiency_of_an_ideal_solar_cell_0.5_μm_thick_by_direct_absorption_percent": 0.1}, "structure": {"cell": {"a": 8.006, "b": 5.197, "c": 8.217, "beta": 97.34}, "sites": [["Rb", "2a", 0, 0, 0], ["Rh", "2c", 0, 0, 0.5], ["S", "4i", 0.3811, 0, 0.6872], ["O", "4i", 0.2544, 0, 0.5396], ["O", "4i", 0.3166, 0, 0.8439], ["O", "8j", 0.0084, 0.2669, 0.3197]], "relaxed_in": "r²SCAN", "starting_structure": "a calculated one from the Open Quantum Materials Database"}, "ground_state": {"method": "r²SCAN", "program": "dft", "energy_above_hull_meV_per_atom": 0, "magnetic_order": "none"}, "notes_on_the_results": {"notes": ["Every transition is moved up by 1.61 eV, which makes the least direct gap 3.45 eV, as in HSE06. That is also its band gap, to within 0.02 eV.", "The transition across r²SCAN's least direct gap, at the zone-boundary point k = (0.5, 0.5, −0.5), is forbidden or nearly so: its Kane energy 2|p|²/m is under 0.01 eV. No transition at that point up to 3.0 eV higher has a mean Kane energy of 1 eV.", "Direct absorption that is under 1 per μm, but can still matter in a thick piece, begins at the least direct gap of 3.45 eV.", "Some polarisation reaches 1 per μm at 3.87 eV, and at 4.49 eV all of them do, a spread of 0.62 eV. The first polarisation lies along b and the last at 19° from c, 90° apart.", "Up to 10 eV, the mean ε₂, smoothed by 0.1 eV, has peaks of 0.59 at 4.6 eV, 3.4 at 5.8 eV, 2.2 at 7.2 eV and 2.4 at 7.6 eV.", "The remaining notes are on the crystal's structure and ground state.", "The crystal's relaxation began in space group P-1 with 12 atoms in the primitive cell, and ended within 0.03 Å of the higher symmetry of space group C2/m."]}, "run_times": {"this_property": ["HSE06 single point with band energies (12 atoms, 60 k-points, bands at 7 k-points): 31 s on 16 vCPUs (Intel Xeon).", "r²SCAN single point with independent-particle optics (12 atoms, 108 k-points, 85 bands, k·p interpolation between the k-points): 53 s on 4 vCPUs (Intel Xeon).", "r²SCAN single point with independent-particle optics (12 atoms, 108 k-points, 1 k-point for the optics, 23 empty bands): 25 s on 4 vCPUs (Intel Xeon).", "Together these used 13 vCPU-minutes."]}}